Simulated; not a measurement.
{"formula": "La2Si3O9", "space_group": "C2/m", "property": "relaxed structure and formation energy", "method": {"name": "r²SCAN", "program": "dft", "known_error": "On oxides and halides in our tests, it missed measured formation enthalpies by 0.07 eV per atom and volumes by 1% on average. Its competing phases and elements may have used any of our builds. Put on one zero, their energies agreed within 0.13 meV per atom in nine of ten, but about one magnetic run in fifty ended in another state."}, "notes": ["The hull is built from a list of measured and predicted phases of these elements, in the same method. Most of those were relaxed by a learned potential and then loosely by DFT, which in a few left the potential's cell as it was.", "A label such as La1 counts that element's sites, in the structure's order.", "The formation energy is relative to double hcp La, diamond Si and O₂ molecules.", "The gap in r²SCAN is typically 20 to 30% too narrow, by our tests."], "structure": {"cell": {"a": 16.621, "b": 5.489, "c": 7.393, "beta": 111.34}, "sites": [["La", "4i", 0.1135, 0, 0.7141], ["La", "4i", 0.2102, 0, 0.3296], ["Si", "4g", 0, 0.2367, 0], ["Si", "4i", 0.3314, 0, 0.9566], ["Si", "4i", 0.4316, 0, 0.5732], ["O", "4h", 0, 0.2976, 0.5], ["O", "4i", 0.0222, 0, 0.1703], ["O", "4i", 0.2635, 0, 0.7375], ["O", "4i", 0.2877, 0, 0.1155], ["O", "4i", 0.4761, 0, 0.8238], ["O", "8j", 0.1083, 0.2541, 0.0134], ["O", "8j", 0.1436, 0.2792, 0.4876]], "relaxed_in": "r²SCAN", "before_relaxation": {"source": "a calculated one from the Materials Project", "space_group": "P-1", "cell": {"a": 5.564, "b": 7.6, "c": 8.683, "alpha": 108.21, "beta": 108.21, "gamma": 91.73}, "sites": [["La", "2i", 0.1322, 0.204, 0.2178], ["La", "2i", 0.1929, 0.8166, 0.4164], ["Si", "2i", 0.2371, 0.5125, 0.0022], ["Si", "2i", 0.3397, 0.4812, 0.6679], ["Si", "2i", 0.4299, 0.077, 0.8595], ["O", "2i", 0.0132, 0.6663, 0.044], ["O", "2i", 0.1318, 0.0155, 0.7098], ["O", "2i", 0.149, 0.5097, 0.7862], ["O", "2i", 0.2042, 0.2868, 0.5146], ["O", "2i", 0.2993, 0.9939, 0.001], ["O", "2i", 0.3607, 0.5304, 0.2216], ["O", "2i", 0.3773, 0.6622, 0.615], ["O", "2i", 0.4258, 0.9692, 0.2941], ["O", "2i", 0.4709, 0.3231, 0.9524]]}}, "values": {"formation_energy_eV_per_atom": -3.318, "energy_above_hull_meV_per_atom": 72, "cohesive_energy_eV_per_atom": 6.71, "band_gap_eV": 5.13, "gap_is_direct": true, "least_direct_gap_eV": 5.13, "density_g_per_cm3": 5.35, "volume_Å3_per_atom": 11.22, "magnetic_order": "none", "dimensions_of_bonding": 3, "is_polar": false, "nearest_neighbours_Å": {"Si–O": 1.59, "La–O": 2.38}, "neighbours": {"La1": "11 O (8 at 2.44 to 2.69 and 3 at 3.21 to 3.31 Å) [3 more O at 3.75 to 3.84 Å]", "La2": "11 O at 2.38 to 2.91 Å", "Si1": "6 O (2 at 1.75, 2 at 1.77 and 2 at 1.89 Å) [SiO₆ octahedron, angles 80 to 98°]", "Si2": "4 O (1 at 1.59, 1 at 1.60 and 2 at 1.65 Å) [SiO₄ tetrahedron, angles 108 to 114°]", "Si3": "5 O (2 at 1.68, 1 at 1.73 and 2 at 1.81 Å) [SiO₅ square pyramid]", "O1 and O6": "2 Si at 1.65 to 1.81 Å (104 to 127° apart) and 2 La at 2.56 to 2.72 Å", "O2": "2 Si at 1.75 Å (96° apart) and 2 La at 2.69 and 2.91 Å", "O3": "1 Si at 1.60 Å and 4 La (1 at 2.44, 1 at 2.82 and 2 at 2.85 Å)", "O4": "1 Si at 1.59 Å and 4 La (1 at 2.38, 2 at 3.21 and 1 at 3.31 Å)", "O5": "3 Si (1 at 1.73 and 2 at 1.89 Å)", "O7": "1 Si at 1.68 Å and 3 La (1 at 2.42, 1 at 2.45 and 1 at 2.61 Å)"}, "shortest_distances_of_other_pairs_Å": {"Si–Si": 2.6, "La–Si": 3.38, "La–La": 3.63}, "lowest_mixture_of_other_formulas": [{"formula": "La2Si2O7", "space_group": "P-1", "share_of_atoms": 0.786, "formation_energy_eV_per_atom": -3.49, "structure_is_from": "the Materials Project"}, {"formula": "SiO2", "space_group": "P3_221", "share_of_atoms": 0.214, "formation_energy_eV_per_atom": -3.021, "structure_is_from": "the Materials Project"}], "energy_above_that_mixture_meV_per_atom": 72}, "notes_on_the_results": {"notes": ["DFT reaches this structure both by itself and after a learned potential has taken the relaxation's first steps. No distortion of lower symmetry was looked for, except any that an order of spins or orbitals brings, so the crystal may be unstable against one.", "The crystal's relaxation began in space group P-1 with 28 atoms in the primitive cell, and ended within 0.03 Å of the higher symmetry of space group C2/m.", "Through its 11 O, La1 shares faces with 4 La, edges with 3 La and 7 Si, and corners with 3 La and 2 Si. Through its 11 O, La2 shares faces with 6 La, edges with 5 Si, and corners with 3 La and 4 Si. Through its 6 O, Si1 shares edges with 4 La and 2 Si, and corners with 4 Si (Si–O–Si 127 to 130°). Through its 4 O, Si2 shares edges with 5 La, and corners with 2 La and 2 Si (Si–O–Si 127°). Through its 5 O, Si3 shares edges with 3 La and 1 Si, and corners with 4 La and 2 Si (Si–O–Si 130°).", "Another structure of this formula, one from the Materials Project in space group P6_3/m, lies 29 meV per atom below the crystal. That structure has a formation energy of −3.347 eV per atom and 14.5 Å³ per atom, and is listed with 28 atoms in its primitive cell. On its own mesh of k-points, that structure's gap is 4.9 eV in r²SCAN.", "No moments survive from a start with parallel spins.", "The band gap is direct, at the zone-boundary point k = (1, 0, 0). Here k is in the reciprocal axes of the conventional cell."]}, "run_times": {"relaxation_and_ground_state": ["The learned potential PET-MAD, first guess at the structure, which DFT may not use (28 atoms): 20 s on 4 vCPUs (AMD EPYC).", "r²SCAN single point, 2 runs (28 atoms, spin-polarised): 12 s (45 k-points) and 12 s (36 k-points) on 16 vCPUs (AMD EPYC).", "r²SCAN relaxation, 4 runs (28 atoms): from 11 s (36 k-points, 5 steps) to 20 s (128 k-points, 2 steps) on 16 vCPUs (AMD EPYC), summing to 60 s.", "r²SCAN single point with band energies, 3 runs (28 atoms, 36 k-points): from 9 s (bands at 15 k-points) to 18 s (bands at 149 k-points) on 16 vCPUs (AMD EPYC), summing to 38 s.", "Together these used 34 vCPU-minutes."]}}